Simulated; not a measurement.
{"formula": "Ba5Y8Mn4O21", "space_group": "I4/m", "property": "dielectric response", "method": {"name": "r²SCAN+U (U = 1.7 eV on Mn) finite displacements for the vibrations and the Born charges, by forces and Berry phases, and HSE06 perturbation theory for the electronic permittivity, at 0 K, in its magnetic order and averaged over that order's domains", "program": "dft", "known_error": "In our tests of this method on magnetic insulators in which HSE06 gave a value, most of them with a U, the electronic permittivity was typically 5% from the measured one (12 crystals, whose mean errors reached 10%), and the static one typically 7% (15, many measured at room temperature, whose mean errors reached 21%)."}, "notes": ["Perturbation theory here doesn't take r²SCAN with spin, so the electronic permittivity is HSE06's, on the same structure.", "The indices and the reflectance, at normal incidence, hold well below the gap and above the vibrations, and the polarisability is by Clausius and Mossotti's relation. A single permittivity is a mean over directions, and the single index and the reflectance follow from the mean electronic permittivity. The principal indices are listed lowest first, and the birefringence is their spread.", "Tensors have x along a and y in the plane of a and b, and a Born tensor is that of the atom at its site's listed position, with a row for each direction of the field. An element's sites are numbered in the structure's order.", "The listed frequencies are harmonic, at Γ and transverse, with each degenerate set given once. Stability away from Γ wasn't calculated.", "The remaining notes are on the crystal's structure and ground state.", "In our tests on oxides of divalent Mn or Ni, the gap in r²SCAN with a U was mostly too narrow, by up to 1.8 eV.", "r²SCAN+U can choose the wrong magnetic order, or give one to a crystal that really has none."], "caution": "The crystal's structure or ground state is in some doubt; see the notes after the results.", "structure": {"cell": {"a": 13.876, "c": 5.751}, "sites": [["Ba", "2a", 0, 0, 0], ["Ba", "8h", 0.139, 0.4657, 0], ["Y", "8h", 0.1696, 0.7519, 0], ["Y", "8h", 0.3582, 0.5889, 0], ["Mn", "8h", 0.0402, 0.2492, 0], ["O", "2b", 0, 0, 0.5], ["O", "8h", 0.038, 0.6269, 0], ["O", "16i", 0.0485, 0.8222, 0.2511], ["O", "16i", 0.1489, 0.2574, 0.2507]], "relaxed_in": "r²SCAN+U (U = 1.7 eV on Mn)", "starting_structure": "a calculated one from the Materials Project"}, "values": {"static_permittivity": 19.2, "electronic_permittivity": 4.04, "ionic_permittivity": 15.2, "refractive_index": 2.01, "principal_refractive_indices": [1.997, 2.017, 2.017], "birefringence": 0.019, "reflectance_below_the_gap": 0.113, "electronic_polarisability_Å3_per_formula_unit": 66.5, "static_permittivity_tensor": [[18.7, 0, 0], [0, 18.7, 0], [0, 0, 20.3]], "electronic_permittivity_tensor": [[4.07, 0, 0], [0, 4.07, 0], [0, 0, 3.99]], "born_charges_e": [{"site": "Ba1", "mean": 2.74, "tensor": [[2.65, -0.08, 0], [0.08, 2.65, 0], [0, 0, 2.94]]}, {"site": "Ba2", "mean": 2.75, "tensor": [[2.75, -0.04, 0], [0.03, 2.82, 0], [0, 0, 2.68]]}, {"site": "Y1", "mean": 3.75, "tensor": [[3.77, -0.2, 0], [-0.28, 3.79, 0], [0, 0, 3.7]]}, {"site": "Y2", "mean": 3.69, "tensor": [[3.84, 0.08, 0], [-0.01, 3.5, 0], [0, 0, 3.73]]}, {"site": "Mn", "mean": 2.04, "tensor": [[2.25, 0.15, 0], [0.1, 1.55, 0], [0, 0, 2.31]]}, {"site": "O1", "mean": -2.56, "tensor": [[-2.84, -0.04, 0], [0.04, -2.84, 0], [0, 0, -1.99]]}, {"site": "O2", "mean": -2.48, "tensor": [[-2.53, 0.24, 0], [0.2, -2.84, 0], [0, 0, -2.07]]}, {"site": "O3", "mean": -2.48, "tensor": [[-2.55, -0.19, 0.03], [-0.07, -2.23, -0.42], [0.03, -0.5, -2.66]]}, {"site": "O4", "mean": -2.42, "tensor": [[-2.47, -0.27, -0.16], [-0.33, -2.15, -0.14], [-0.2, -0.17, -2.63]]}], "infrared_active_frequencies_cm-1": [81, 81, 92, 98, 105, 121, 137, 160, 167, 201, 203, 217, 220, 225, 240, 260, 282, 283, 301, 325, 361, 382, 395, 421, 439, 454, 500, 568, 603], "permittivity_that_each_adds": [0.49, 0.96, 0.21, 0.73, 0.76, 0.12, 0.26, 0.49, 1.38, 1.09, 0.13, 0.03, 0.04, 2.35, 0.33, 0.73, 1.05, 0.37, 0.66, 2.14, 0.0, 0.05, 0.01, 0.21, 0.35, 0.14, 0.03, 0.04, 0.0], "other_optical_frequencies_cm-1": [69, 78, 85, 86, 89, 95, 118, 120, 135, 137, 140, 154, 155, 165, 166, 169, 173, 175, 190, 193, 202, 203, 218, 228, 232, 236, 254, 264, 265, 268, 283, 288, 299, 300, 302, 304, 333, 337, 337, 345, 355, 385, 393, 441, 445, 460, 461, 468, 478, 491, 550, 562, 579, 596], "highest_polar_longitudinal_frequency_cm-1": 606}, "ground_state": {"method": "r²SCAN+U", "program": "dft", "energy_above_hull_meV_per_atom": 0, "magnetic_order": "antiferromagnetic"}, "notes_on_the_results": {"notes": ["Of the 15.2 that the ions add to the mean permittivity, 2.35 comes from the vibration at 225 cm⁻¹ (kinetic energy 65% O, 19% Y and 16% Mn), 2.14 from that at 325 cm⁻¹ (74% O, 13% Y and 12% Mn) and 1.38 from that at 167 cm⁻¹ (36% Mn, 31% Y, 21% O and 11% Ba). The lowest vibration that adds 0.1 or more is at 81 cm⁻¹ (84% Ba and 11% Y), and adds 0.49. The polar vibrations' mean frequency, weighted by what each adds and taken over inverse squares, is 156 cm⁻¹.", "The lowest optical vibration's kinetic energy is 91% Ba, and the highest one's 97% O.", "The structure's symmetry forbids piezoelectricity.", "For comparison, the crystal was relaxed again and calculated wholly in PBEsol, with a U of 3.9 eV on Mn. Its volume there is 1.9% smaller. Its gap on the k-mesh is then 2.33 eV. That gives a mean electronic permittivity of 4.64 and a static one of 21.1, with the lowest vibration at 68 cm⁻¹. That relaxation, and any run in PBEsol with phonons or Berry phases, count in this record's times, but not in its values.", "The remaining notes are on the crystal's structure and ground state.", "In rougher runs, whose k-points may differ, another magnetic order lies only 2.0 meV per Mn above the one that is given, and has a gap in r²SCAN+U that is about 0.3 eV narrower."]}, "run_times": {"this_property": ["r²SCAN+U finite-difference Γ-point phonons with their ground state (76 atoms, 18 k-points, spin-polarised): 3.8 h on 16 vCPUs (AMD EPYC).", "r²SCAN+U single point with Berry-phase polarisation, 115 runs (76 atoms, 3×3×3 k-mesh, spin-polarised): 11 to 25 min each on 32 vCPUs (AMD EPYC), summing to 31 h.", "HSE06 single point (76 atoms, 6 k-points, spin-polarised): 3.5 min on 16 vCPUs (AMD EPYC).", "HSE06 DFPT permittivity and Born charges with their ground state (76 atoms, 6 k-points, further k-points of its own for the field's response, spin-polarised): 35 min on 32 vCPUs (AMD EPYC).", "PBEsol+U single point, 2 runs (76 atoms, spin-polarised): 55 s (12 k-points) and 1.8 min (48 k-points) on 16 vCPUs (AMD EPYC).", "PBEsol+U relaxation (76 atoms, 12 k-points, spin-polarised, 6 steps): 73 s on 16 vCPUs (AMD EPYC).", "PBEsol+U single point with band energies, 2 runs (76 atoms, 48 k-points, spin-polarised): 4.0 min (bands at 41 k-points) and 5.2 min (bands at 53 k-points) on 16 vCPUs (AMD EPYC).", "PBEsol+U DFPT Γ-point phonons, permittivity and Born charges with their ground state (76 atoms, 18 k-points, further k-points of its own for the field's response, spin-polarised): 78 min on 16 vCPUs (AMD EPYC).", "Together these used 1087 vCPU-hours."]}}